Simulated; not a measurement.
{"series": "The residual resistivity of TiAl (L10) with vacancies on sites of Ti", "what_changes": "their number", "about": "These values are gathered from the members' own records, and the series may have further members that aren't given here. A pair of members is compared in the methods that have both. The methods disagree on it if two put it in opposite orders, each by more than any stated margin, and it's otherwise too close to tell if one is within that margin. Signs are counted likewise. A percentage is null where the mean size is within the margin. Agreement between methods doesn't show that they're right.", "quantities": [{"quantity": "the residual resistivity, in µΩ·cm", "methods_and_checks": ["The Kubo–Greenwood formula on plane-wave DFT in VASP, with our own extrapolation from an added scattering rate η to none, in three random supercells of about 200 sites, with their atoms at rest after relaxations by a learned potential and then PBEsol. The cells' scatter leaves a value unsure by several per cent or more, in all the methods alike, so close members' order is unsure. We didn't calculate whether a crystal would hold so much disorder. We compared about 680 of our results with about 3 defects for each 100 sites, in PBEsol, with the dilute limit by another method and program, which they needn't match exactly. In hosts with ample carriers, about 530 defects with no spin gave a median of 0.99 times that limit, with four fifths between 0.78 and 1.22 times, and all between 0.3 and 2.5. Another 70 weak scatterers, whose limit is under 5 µΩ·cm, gave 0.8 to 2.3 times, and 34 that were run with spin 0.2 to 1.9. In semimetals and other hosts with few carriers, 46 gave 0.1 to 3.3 times. That leaves out the cases that we call unresolved and ten whose guests lay in another place, and no larger amount was compared. The functionals share these errors, so their spread is no bound on them. This method narrowly passed its lab check on crystals. r²SCAN (or PBEsol, for three with moments) was off by a factor of 1.32 on average, where our limit for passing is 1.35, against the measured residual resistivities of 21 crystals with 2 to 26% of vacancies or solutes. It gave 0.6 to 1.3 times the measured value, but 3.5 times for one nitride whose perfect crystal is unstable. It put in the right order all ten pairs that differ only in amount, and whose measured values differ by over 20%. None had interstitials or exchanged atoms, and none was of NiAl, TiN, Ru, Mo, Rh or Ir."], "members": [{"member": "2.9 for each 100 of all its sites, which is 6% of its Ti sites", "note": "These cells have no spin, though r²SCAN gives their host or guest moments in some of our other runs. So r²SCAN's value may not be for its own lowest state.", "r²SCAN": 46.8, "PBEsol": 45.5, "LDA": 45.9}, {"member": "5.9 for each 100 of all its sites, which is 12% of its Ti sites", "note": "These cells have no spin, though r²SCAN gives their host or guest moments in some of our other runs. So r²SCAN's value may not be for its own lowest state. A cell changed its shape by 3%, which a film's surroundings might not allow.", "r²SCAN": 90.4, "PBEsol": 86.4, "LDA": 86.9}, {"member": "11.8 for each 100 of all its sites, which is 24% of its Ti sites", "note": "These cells have no spin, though r²SCAN gives their host or guest moments in some of our other runs. So r²SCAN's value may not be for its own lowest state. In the relaxation up to 20% of a cell's atoms on sites moved by over 0.6 Å, so the lattice has partly rebuilt itself, and the name says only how it began. A cell changed its shape by 24%, which a film's surroundings might not allow. A relaxation stopped early, with forces of up to 0.11 eV/Å and pressures of up to 0.0 GPa.", "r²SCAN": 208.0, "PBEsol": 200.0, "LDA": 201.0}], "agreement": {"margin": 2.0, "all methods": {"on_each_member's_sign": {"agree": 3, "disagree": 0}, "on_each_pair's_order": {"agree": 3, "disagree": 0}}, "PBEsol against r²SCAN": {"on_each_member's_sign": {"agree": 3, "disagree": 0}, "on_each_pair's_order": {"agree": 3, "disagree": 0}, "mean_difference": -4.43, "mean_absolute_difference_as_percent_of_the_mean_size": 3.9, "mean_absolute_difference_in_changes_between_members_as_percent_of_their_mean_size": 4.2}, "LDA against r²SCAN": {"on_each_member's_sign": {"agree": 3, "disagree": 0}, "on_each_pair's_order": {"agree": 3, "disagree": 0}, "mean_difference": -3.8, "mean_absolute_difference_as_percent_of_the_mean_size": 3.3, "mean_absolute_difference_in_changes_between_members_as_percent_of_their_mean_size": 3.8}}}]}